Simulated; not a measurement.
{"formula": "TaS3", "space_group": "P2_1/m", "property": "band gap", "method": {"name": "HSE06, without phonons or spin–orbit coupling, but for the values that name the coupling", "program": "dft", "known_error": "In our tests HSE06 closed several narrow gaps, of up to 0.3 eV, and an optical one of 0.75 eV. A zero can also be false where the real crystal has a lower symmetry."}, "notes": ["The calculation keeps the crystal's symmetry, so it could miss a gap that needs orbitals or charges to order, or atoms to pair."], "structure": {"cell": {"a": 9.562, "b": 3.349, "c": 14.738, "beta": 107.68}, "sites": [["Ta", "2e", 0.0241, 0.25, 0.3815], ["Ta", "2e", 0.339, 0.25, 0.041], ["Ta", "2e", 0.3945, 0.25, 0.7023], ["S", "2e", 0.1265, 0.25, 0.5643], ["S", "2e", 0.4053, 0.25, 0.2238], ["S", "2e", 0.4612, 0.25, 0.9062], ["S", "2e", 0.5847, 0.25, 0.4159], ["S", "2e", 0.7706, 0.25, 0.2535], ["S", "2e", 0.7717, 0.25, 0.5995], ["S", "2e", 0.8251, 0.25, 0.0693], ["S", "2e", 0.8397, 0.25, 0.9315], ["S", "2e", 0.9344, 0.25, 0.7343]], "relaxed_in": "r²SCAN+rVV10", "starting_structure": "a measured one from the Crystallography Open Database"}, "values": {"band_gap_eV": 0.0, "band_gap_with_spin_orbit_eV": 0.0}, "measured": ["Measured: band gap 0.16 eV (monoclinic, Peierls gap 2Δ of the charge-density-wave state).", "Measured: band gap 0.16 eV (monoclinic, Peierls (CDW) gap 2Δ, below the Peierls transition, resistivity)."], "ground_state": {"method": "r²SCAN+rVV10", "program": "dft", "energy_above_hull_meV_per_atom": 0, "band_gap_eV": 0.0, "band_gap_with_spin_orbit_eV": 0.0, "magnetic_order": "none"}, "notes_on_the_results": {"notes": ["When HSE06 is made self-consistent with spin–orbit coupling, there is still no gap."]}, "run_times": {"this_property": ["HSE06 single point with band energies (24 atoms, 36 k-points, bands at 6 k-points): 34 min on 32 vCPUs (AMD EPYC).", "HSE06 single point (24 atoms, 36 k-points): 9.2 min on 32 vCPUs (AMD EPYC).", "r²SCAN+SOC single point with band energies (24 atoms, 60 k-points, with a search for the band edges over many further k-points): 67 s on 16 vCPUs (AMD EPYC).", "HSE06+SOC single point with band energies (24 atoms, 36 k-points, bands at 3 k-points): 2.7 h on 16 vCPUs (AMD EPYC).", "r²SCAN single point (24 atoms, 24 k-points): 7 s on 4 vCPUs (AMD EPYC).", "r²SCAN single point (24 atoms, 216 k-points): 13 s on 16 vCPUs (AMD EPYC).", "r²SCAN single point with band energies (24 atoms, 96 k-points, bands at 162 k-points): 23 s on 16 vCPUs (AMD EPYC).", "Together these used 68 vCPU-hours."]}}